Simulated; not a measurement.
{"formula": "V5O6(BO3)", "space_group": "Cmc2_1", "property": "band gap", "method": {"name": "HSE06, without phonons or spin–orbit coupling", "program": "dft", "known_error": "In our tests on seven magnetic oxides of Ti or V, HSE06's gap was 0.9 to 2.2 eV wider than the measured one."}, "notes": ["Whether the gap is direct is judged in the zone of the magnetic cell, which is twice as large as the crystal's primitive cell and folds its bands.", "Excitations within a partly filled d shell can absorb light far below this gap.", "The remaining notes are on the crystal's structure and ground state.", "r²SCAN+U can choose the wrong magnetic order, or give one to a crystal that really has none."], "caution": "The crystal's structure or ground state is in some doubt; see the notes after the results.", "values": {"band_gap_eV": 2.62, "gap_type": "indirect", "least_direct_gap_eV": 2.65, "sizes_of_the_largest_moments_within_atomic_spheres_μB": {"V": 1.52}}, "structure": {"cell": {"a": 6.021, "b": 15.772, "c": 8.188}, "sites": [["V", "4a", 0, 0.0563, 0], ["V", "4a", 0, 0.1979, 0.3678], ["V", "4a", 0, 0.2431, 0.0237], ["V", "8b", 0.2471, 0.3868, 0.2007], ["B", "4a", 0, 0.4878, 0.4674], ["O", "4a", 0, 0.0476, 0.6203], ["O", "4a", 0, 0.1424, 0.158], ["O", "4a", 0, 0.1658, 0.8382], ["O", "4a", 0, 0.3068, 0.261], ["O", "4a", 0, 0.4552, 0.0895], ["O", "8b", 0.1988, 0.4561, 0.4053], ["O", "8b", 0.2403, 0.1909, 0.5057]], "relaxed_in": "r²SCAN+U (U = 1 eV on V)", "starting_structure": "a calculated one from the Materials Project"}, "ground_state": {"method": "r²SCAN+U", "program": "dft", "energy_above_hull_meV_per_atom": 83, "band_gap_eV": 1.12, "magnetic_order": "antiferromagnetic"}, "notes_on_the_results": {"notes": ["The remaining notes are on the crystal's structure and ground state.", "In its magnetic order, a distortion shifts atoms by up to 0.01 Å, which is averaged out in the structure that is given."]}, "run_times": {"this_property": ["HSE06 single point with band energies (60 atoms, 8 k-points, bands at 5 k-points, spin-polarised): 4.8 min on 32 vCPUs (AMD EPYC)."]}}